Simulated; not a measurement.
{"series": "AlH2(CH2CHCH2)*, on the clean faces of conductors", "what_changes": "the face", "about": "These values are gathered from the members' own records, and the series may have further members that aren't given here. A pair of members is compared in the methods that have both. The methods disagree on it if two put it in opposite orders, each by more than any stated margin, and it's otherwise too close to tell if one is within that margin. Signs are counted likewise. A percentage is null where the mean size is within the margin. Agreement between methods doesn't show that they're right.", "quantities": [{"quantity": "the energy of AlH2(CH2CHCH2)(g) → AlH2(CH2CHCH2)*, in eV", "methods_and_checks": ["Plane-wave PAW DFT. rev-vdW-DF2 made the structures and vibrations, from starts that learned potentials proposed, and r²SCAN+rVV10, optB88-vdW and RPBE are single points on those structures. optB88-vdW is close kin to rev-vdW-DF2, so their agreement shows little, and RPBE has no dispersion, so it binds large fragments too weakly. A star marks what is adsorbed. Each fragment is alone in its cell on a clean face, where a film that grows is crowded and rough. Energies are electronic, with no zero-point energy unless they say so. Against 9 binding energies of H, O and small molecules on Ru, Rh and Ir, derived from measurements, the mean absolute error was 0.33 eV (29% of the mean size) in rev-vdW-DF2, 0.49 (43%) in r²SCAN+rVV10, 0.33 (29%) in optB88-vdW and 0.29 (25%) in RPBE. In rev-vdW-DF2, all of them were too strong. RPBE's error is mostly that of NH₃ and two alkanes, which it binds too weakly or not at all. In rev-vdW-DF2, 7 differences between them of over 0.2 eV (0.61 on average) were 25% off, and 100% had the right sign. So rev-vdW-DF2 missed our pass mark (0.2 eV and 25%, with differences under 50% off and 85% right in sign). Trends between faces are barely tested. No measured case had a halogen, a precursor or a large ligand, or was on Mo or a compound. In all 26 whole reactions that were checked against tabulated enthalpies (of metal halides, carbonyls and RuO₄), all four methods put the way from the gaseous precursor to the film too far uphill, by a mean 1.6 to 1.9 eV a molecule (47% to 57% of the mean size). Their spread doesn't show this error, and how it's shared among the steps is unknown."], "members": [{"member": "CoAl(110)", "note": "In DFT 2 of its 5 starts didn't stay whole, and the lowest of those became AlH(CH2CHCH2)* + H*, so this minimum may be a high and short-lived one, whose energy is no guide to how strongly the face binds it.", "rev-vdW-DF2": -3.58, "r²SCAN+rVV10": -4.04, "optB88-vdW": -3.44, "RPBE": -2.78}, {"member": "IrAl(110)", "rev-vdW-DF2": -3.72, "r²SCAN+rVV10": -4.26, "optB88-vdW": -3.56, "RPBE": -2.96}, {"member": "NiAl(100)", "note": "In DFT 1 of its 5 starts didn't stay whole, and the lowest of those became AlH2* + CH2CHCH2*, so this minimum may be a high and short-lived one, whose energy is no guide to how strongly the face binds it.", "rev-vdW-DF2": -3.29, "r²SCAN+rVV10": -3.58, "optB88-vdW": -3.28, "RPBE": -2.31}, {"member": "NiAl(110)", "rev-vdW-DF2": -2.12, "r²SCAN+rVV10": -2.45, "optB88-vdW": -2.07, "RPBE": -1.29}, {"member": "Ni₂Al₃(10-11)", "rev-vdW-DF2": -2.66, "r²SCAN+rVV10": -2.92, "optB88-vdW": -2.65, "RPBE": -1.77}, {"member": "RhAl(110)", "rev-vdW-DF2": -3.23, "r²SCAN+rVV10": -3.65, "optB88-vdW": -3.08, "RPBE": -2.44}], "agreement": {"margin": 0.05, "all methods but RPBE": {"on_each_member's_sign": {"agree": 6, "disagree": 0}, "on_each_pair's_order": {"agree": 14, "disagree": 1}}, "all methods": {"on_each_member's_sign": {"agree": 6, "disagree": 0}, "on_each_pair's_order": {"agree": 14, "disagree": 1}}, "r²SCAN+rVV10 against rev-vdW-DF2": {"on_each_member's_sign": {"agree": 6, "disagree": 0}, "on_each_pair's_order": {"agree": 14, "disagree": 1}, "mean_difference": -0.383, "mean_absolute_difference_as_percent_of_the_mean_size": 12.4, "mean_absolute_difference_in_changes_between_members_as_percent_of_their_mean_size": 18.5}, "optB88-vdW against rev-vdW-DF2": {"on_each_member's_sign": {"agree": 6, "disagree": 0}, "on_each_pair's_order": {"agree": 15, "disagree": 0}, "mean_difference": 0.0867, "mean_absolute_difference_as_percent_of_the_mean_size": 2.8, "mean_absolute_difference_in_changes_between_members_as_percent_of_their_mean_size": 11.6}, "RPBE against rev-vdW-DF2": {"on_each_member's_sign": {"agree": 6, "disagree": 0}, "on_each_pair's_order": {"agree": 14, "disagree": 1}, "mean_difference": 0.842, "mean_absolute_difference_as_percent_of_the_mean_size": 27.2, "mean_absolute_difference_in_changes_between_members_as_percent_of_their_mean_size": 13.2}}}]}